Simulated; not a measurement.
{"title": "S in place of C, by its depth in H-covered 4H-SiC(11-20)", "sort": "surface segregation", "process": "epitaxy on 4H-SiC from the vapour, or its doping, pretreatment or contamination", "equation": "S (deep) + C (shallow) → S (shallow) + C (deep)", "surface": "H-covered 4H-SiC(11-20): the unreconstructed a-plane. Each dangling bond bears H.", "series": [{"series": "surface segregation, as the dopant changes (its sublattice: C sites; crystal: 4H-SiC; face: (11-20); cover: H)", "what_changes": "the dopant", "here": "S"}, {"series": "surface segregation, as the face changes (dopant: S; its sublattice: C sites; crystal: 4H-SiC; cover: H)", "what_changes": "the face", "here": "(11-20)"}], "method": {"slab": "The slab has 8 atomic layers, and was built at the bulk's r²SCAN+rVV10 lattice constants. Its lowest layer is held, as is the underside's ending of H. The top's reconstruction and cover were chosen, and weren't tested against others. The dopant was relaxed from the lattice's sites, and from those with four neighbours in the lattice also with one bond stretched. No other form, such as an interstitial, was searched for. For this record DFT relaxed all but the 32 held atoms of the slab's 160 (Si₆₄C₆₃H₃₂S), in a periodic cell of 10.65 by 10.07 Å at 90° (1.07 nm²) that is 25 Å high. Any DFT that went into making the slab beforehand, as for its lattice constants, was done in our DFT code, another plane-wave PAW code.", "dft": "Plane-wave PAW DFT in VASP 6.6.1, with a cutoff of 500 eV, a 2×2 mesh of k-points shifted from Γ by 0.5 and 0.5 of a step, Gaussian smearing of 0.02 eV and a dipole correction. Each gas is one molecule in a box, at the same cutoff. The PAW datasets are VASP's C_GW_new, H_GW, S_h and Si, whose projectors are applied in real space on slabs. Structures were converged on r²SCAN+rVV10's own forces, to 0.03 eV/Å unless a doubt says otherwise, by our optimiser, in which a learned potential only chooses the next point. Each energy is then a single point from a fresh start, with its total moment held at a whole number. Where a closed shell on a slab had orbitals that polarise easily, or a narrow gap, a start with opposed moments was tried too, and a triplet if that won, if the gap was narrow or, in r²SCAN+rVV10, if one atom had filled and empty levels close together. A molecule with a small gap was tried at other total moments. Other methods began from r²SCAN+rVV10's moments, and on a slab kept an open shell's total. The lowest state is given, and that search can miss a lower one. The values in HSE06-D3(BJ), rev-vdW-DF2 and RPBE are such single points on r²SCAN+rVV10's structures, and not those methods' own minima or saddles. RPBE has no dispersion term, so can put a state that dispersion binds, as it does a large adsorbed molecule, far too high. Short launches in RPBE start each run, seed its spins, and print the charges of r²SCAN+rVV10's orbitals, which they then hold still. Their energies and forces, of which VASP can warn, aren't used.", "search": "Each slab was relaxed by DFT from the built lattice, with no search for rebuilt forms, so a lower form may exist."}, "known_errors": ["This sort of step missed our check against measurements. Against 6 measured segregation enthalpies on Si(001) and Ge(001), r²SCAN+rVV10 was off by 0.29 eV on average (53% of their mean size), and too low in 4. On the same structures the error was 0.30 eV (53%) in HSE06-D3(BJ), 0.26 eV (47%) in rev-vdW-DF2, 0.28 eV (51%) in RPBE. Of 9 differences over 0.3 eV between those cases, r²SCAN+rVV10 had the right sign in 8, and was off by 0.39 eV (72%) on average. The references are all one laboratory's, from growth that may not have reached equilibrium, and no compound was checked. These checks, and any counts of repeated searches, are from calculations in our DFT code, another code. On our DFT code's structures for 81 cases, VASP's barriers and energies differed from that code's by a mean 0.016 eV in r²SCAN+rVV10 (1.4% of their mean size), by 0.009 eV or less in HSE06-D3(BJ) and RPBE (under 1%), and by 0.031 eV in rev-vdW-DF2 (3%). In the 38 quickest of 64 cases that were repeated whole, r²SCAN+rVV10's values differed by a median 0.013 eV (1%). But three of those searches ended with another path or site, and had values up to fourfold, or 1.5 eV, apart.", "In our DFT code, a finer k-mesh moved barriers and reaction energies by under 0.01 eV on average (under 1%), and by 0.17 eV at most.", "Segregation energies can depend more on the k-mesh than that average, where the dopant gives a carrier. A dopant can also give its carrier to the surface's own states, and its energy then needn't have levelled off by the deep reference's layer. Those tests were in our DFT code.", "Energies are electronic ones, extrapolated to no smearing, with no zero-point, thermal or entropy terms and no spin–orbit coupling. They hold for this slab and coverage, and the slab's size wasn't varied for this case."], "doubts": ["Some of these results are doubtful; see the notes after them."], "values": [{"quantity": "segregation energy to the top atomic layer", "definition": "The neutral slab's energy with the S atom there, less that with it in the fifth atomic layer, so it's negative where the shallower site is favoured. There is one S atom to 107 Å² of the face, so neither state is the dilute bulk's. Where a layer has several such sites, the lowest counts. In a covered site the S atom starts bonded to that site's H.", "eV": {"r²SCAN+rVV10": -1.7, "HSE06-D3(BJ)": -1.53, "rev-vdW-DF2": -1.79, "RPBE": -1.81}, "agreement": "The slab's 3 methods with dispersion agree on the sign, and span 0.26 eV, or 15% of r²SCAN+rVV10's value. RPBE, without dispersion, has the same sign as r²SCAN+rVV10."}, {"quantity": "segregation energy to the second atomic layer", "definition": "As for the value before, at this site.", "eV": {"r²SCAN+rVV10": -0.87, "HSE06-D3(BJ)": -0.74, "rev-vdW-DF2": -0.98, "RPBE": -0.93}, "agreement": "The slab's 3 methods with dispersion agree on the sign, and span 0.24 eV, or 28% of r²SCAN+rVV10's value. RPBE, without dispersion, has the same sign as r²SCAN+rVV10."}, {"quantity": "segregation energy to the third atomic layer", "definition": "As for the value before, at this site.", "eV": {"r²SCAN+rVV10": -0.03, "HSE06-D3(BJ)": -0.02, "rev-vdW-DF2": -0.02, "RPBE": -0.01}, "agreement": "The slab's 3 methods with dispersion agree on the sign, and span 0.01 eV."}, {"quantity": "segregation energy to the fourth atomic layer", "definition": "As for the value before, at this site.", "eV": {"r²SCAN+rVV10": -0.01, "HSE06-D3(BJ)": -0.01, "rev-vdW-DF2": -0.01, "RPBE": -0.01}, "agreement": "The slab's 3 methods with dispersion agree on the sign, and span 0.00 eV."}, {"quantity": "segregation energy to the top atomic layer, with that site's H gone to the gas as ½ H₂", "definition": "The energy of the slab with a bare S atom in its top layer and of half a H₂ molecule, less that of the wholly covered slab with the S atom in the fifth atomic layer.", "eV": {"r²SCAN+rVV10": -2.51, "HSE06-D3(BJ)": -2.26, "rev-vdW-DF2": -2.46, "RPBE": -2.6}, "agreement": "The slab's 3 methods with dispersion agree on the sign, and span 0.25 eV, or 10% of r²SCAN+rVV10's value. RPBE, without dispersion, has the same sign as r²SCAN+rVV10."}], "notes": ["HSE06-D3(BJ)'s exact exchange is on VASP's coarser grid (PRECFOCK = Fast). "], "states": {"about": "All of these are r²SCAN+rVV10's, unless a key names another method. An atom's number is its place in the cell, and a bonded neighbour is any atom within about 1.3 times the sum of the covalent radii, which at a saddle can be a mere contact. An atom's moment is that within its Voronoi cell. A slab's gap and edges are those of the whole thin slab at its k-points, surface states and underside included, so they aren't the material's own. Those points omit Γ, so they can overstate even the slab's gap, and serve only to compare states. Where a molecule has no bound empty level, its LUMO is a state of its box. The dipole is the whole cell's, and is positive where its positive end is on top. Bader's charges are left out where their basins were doubtful, and on a slab with covalent bonds between like atoms, where their signs can mislead. Hirshfeld's are on another scale, and are usually several times smaller. ", "each": [{"state": "S in the top atomic layer", "formula": "Si₆₄C₆₃H₃₂S", "forms_relaxed_by_dft": 2, "bonded_neighbours_Å": {"S8": "H160 1.44, Si9 2.19, Si6 2.19"}, "hirshfeld_charges_e": {"S8": 0.05}, "gap_eV": {"r²SCAN+rVV10": 2.31, "HSE06-D3(BJ)": 2.76}, "band_edges_from_the_vacuum_eV": {"r²SCAN+rVV10": {"highest_filled": -4.22, "lowest_empty": -1.91}, "HSE06-D3(BJ)": {"highest_filled": -4.42, "lowest_empty": -1.67}}, "dipole_e_Å": 0.06, "positions_Å": "Si6 6.19 2.30 18.04; S8 5.91 4.21 19.08; Si9 4.22 5.12 18.04; H160 5.19 3.70 20.22"}, {"state": "S in the second atomic layer", "formula": "Si₆₄C₆₃H₃₂S", "forms_relaxed_by_dft": 4, "bonded_neighbours_Å": {"S27": "Si29 2.16, Si45 2.16, Si25 2.17, Si13 2.74"}, "hirshfeld_charges_e": {"S27": 0.06}, "gap_eV": {"r²SCAN+rVV10": 1.13, "HSE06-D3(BJ)": 1.57}, "band_edges_from_the_vacuum_eV": {"r²SCAN+rVV10": {"highest_filled": -3.98, "lowest_empty": -2.85}, "HSE06-D3(BJ)": {"highest_filled": -4.23, "lowest_empty": -2.66}}, "dipole_e_Å": -0.53, "positions_Å": "Si13 0.56 7.77 19.02; Si25 1.77 4.85 16.45; S27 1.66 7.01 16.63; Si29 3.72 7.63 16.44; Si45 0.81 7.61 14.74"}, {"state": "S in the third atomic layer", "formula": "Si₆₄C₆₃H₃₂S", "forms_relaxed_by_dft": 4, "bonded_neighbours_Å": {"S43": "Si41 2.16, Si61 2.17, Si29 2.18, Si46 2.49"}, "hirshfeld_charges_e": {"S43": 0.07}, "gap_eV": {"r²SCAN+rVV10": 1.08, "HSE06-D3(BJ)": 1.39}, "band_edges_from_the_vacuum_eV": {"r²SCAN+rVV10": {"highest_filled": -3.12, "lowest_empty": -2.04}, "HSE06-D3(BJ)": {"highest_filled": -3.22, "lowest_empty": -1.84}}, "dipole_e_Å": 0.02, "positions_Å": "Si29 3.42 7.63 16.70; Si41 4.45 4.79 14.91; S43 4.50 6.96 14.93; Si46 6.86 7.78 14.91; Si61 3.44 7.63 13.17"}, {"state": "S in the fourth atomic layer", "formula": "Si₆₄C₆₃H₃₂S", "forms_relaxed_by_dft": 4, "bonded_neighbours_Å": {"S59": "Si45 2.16, Si77 2.16, Si57 2.16, Si61 2.49"}, "hirshfeld_charges_e": {"S59": 0.07}, "gap_eV": {"r²SCAN+rVV10": 1.07, "HSE06-D3(BJ)": 1.38}, "band_edges_from_the_vacuum_eV": {"r²SCAN+rVV10": {"highest_filled": -3.11, "lowest_empty": -2.04}, "HSE06-D3(BJ)": {"highest_filled": -3.22, "lowest_empty": -1.84}}, "dipole_e_Å": 0.01, "positions_Å": "Si45 0.77 7.63 15.13; Si57 1.79 4.79 13.37; S59 1.85 6.95 13.38; Si61 4.20 7.78 13.37; Si77 0.77 7.63 11.62"}, {"state": "S in the fifth atomic layer", "formula": "Si₆₄C₆₃H₃₂S", "forms_relaxed_by_dft": 4, "bonded_neighbours_Å": {"S75": "Si93 2.16, Si61 2.16, Si73 2.17, Si78 2.49"}, "hirshfeld_charges_e": {"S75": 0.07}, "gap_eV": {"r²SCAN+rVV10": 1.07, "HSE06-D3(BJ)": 1.38}, "band_edges_from_the_vacuum_eV": {"r²SCAN+rVV10": {"highest_filled": -3.13, "lowest_empty": -2.06}, "HSE06-D3(BJ)": {"highest_filled": -3.22, "lowest_empty": -1.84}}, "dipole_e_Å": 0.0, "positions_Å": "Si61 3.43 7.63 13.59; Si73 4.45 4.79 11.83; S75 4.51 6.95 11.84; Si78 6.85 7.78 11.83; Si93 3.43 7.63 10.10"}, {"state": "S in the top atomic layer, without that site's H", "formula": "Si₆₄C₆₃H₃₁S", "forms_relaxed_by_dft": 1, "bonded_neighbours_Å": {"S8": "Si6 2.15, Si9 2.15"}, "hirshfeld_charges_e": {"S8": -0.1}, "moments_muB": {"cell": 1.0, "Si26": 0.48, "S8": 0.17}, "gap_eV": {"r²SCAN+rVV10": 1.06, "HSE06-D3(BJ)": 1.44}, "band_edges_from_the_vacuum_eV": {"r²SCAN+rVV10": {"highest_filled": -3.57, "lowest_empty": -2.51}, "HSE06-D3(BJ)": {"highest_filled": -3.8, "lowest_empty": -2.36}}, "dipole_e_Å": -0.11, "positions_Å": "Si6 6.16 2.32 18.08; S8 6.01 4.28 18.95; Si9 4.22 5.10 18.08"}, {"state": "H₂ in the gas", "formula": "H₂", "bonded_neighbours_Å": {"H1": "H2 0.74"}, "hirshfeld_charges_e": {"H1": 0.0}, "homo_lumo_gap_eV": {"r²SCAN+rVV10": 10.86, "HSE06-D3(BJ)": 11.46}}]}, "notes_on_the_results": {"doubts": ["The slab is bonded otherwise in the state “S in the fourth atomic layer” than in “S in the fifth atomic layer” (Si61–Si78 formed), so the energy between them includes that rebuilding.", "In the state “S in the top atomic layer”, S8–Si26 has opened to 2.96 Å, so the dopant doesn't have all of that site's bonds.", "In the state “S in the top atomic layer, without that site's H”, S8–Si26 has opened to 2.96 Å, so the dopant doesn't have all of that site's bonds."]}, "run_times": ["r²SCAN+rVV10 relaxation in VASP, with the learned potential PET-MAD choosing the steps, 19 runs (159 to 160 atoms): 1,470 to 6,603 s each on 32 vCPUs (AMD EPYC, Intel Xeon).", "r²SCAN+rVV10 single point in VASP, after a rough start in RPBE, 19 runs (159 to 160 atoms): 270 to 645 s each on 32 vCPUs (AMD EPYC, Intel Xeon).", "r²SCAN+rVV10 relaxation of a molecule in VASP, with the learned potential PET-MAD choosing the steps (2 atoms): 67 s on 8 vCPUs (AMD EPYC).", "r²SCAN+rVV10 single point of a molecule in VASP, after a rough start in RPBE (2 atoms): 107 s on 8 vCPUs (Intel Xeon).", "rev-vdW-DF2 single point in VASP, after a rough start in RPBE, 5 runs (160 atoms): 227 to 672 s each on 16 vCPUs (AMD EPYC, Intel Xeon).", "RPBE single point in VASP, after a rough start in RPBE, 5 runs (160 atoms): 232 to 466 s each on 16 vCPUs (AMD EPYC, Intel Xeon).", "HSE06-D3(BJ) single point in VASP, after a rough start in RPBE, 6 runs (159 to 160 atoms): 1,528 to 4,960 s each on 32 vCPUs (AMD EPYC, Intel Xeon).", "rev-vdW-DF2 single point in VASP, after a rough start in RPBE (159 atoms): 396 s on 32 vCPUs (AMD EPYC).", "RPBE single point in VASP, after a rough start in RPBE (159 atoms): 350 s on 32 vCPUs (AMD EPYC).", "rev-vdW-DF2 single point of a molecule in VASP, after a rough start in RPBE (2 atoms): 34 s on 8 vCPUs (AMD EPYC).", "RPBE single point of a molecule in VASP, after a rough start in RPBE (2 atoms): 19 s on 8 vCPUs (AMD EPYC).", "HSE06-D3(BJ) single point of a molecule in VASP, after a rough start in RPBE (2 atoms): 26 s on 8 vCPUs (AMD EPYC)."]}